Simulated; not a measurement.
{"formula": "Hf3Mo2Pt", "space_group": "P-3m1", "property": "electric field gradients and quadrupole couplings", "method": {"name": "r²SCAN", "program": "dft", "known_error": "These runs use's own PAW data, which differ from the ground state's."}, "notes": ["The gradients are for atoms at rest. Vzz is the tensor's principal value of largest size. A coupling is the size of eQVzz/h, for the isotope's tabulated quadrupole moment Q (Stone, IAEA, INDC(NDS)-0833, 2021). A site's number counts its element's sites in the structure's order.", "Spin–orbit coupling is left out, which can move the gradients at and beside Hf and Pt. In our tests it moved some heavy elements' by next to nothing, and Bi's in Bi₂Se₃ by over half.", "We haven't compared a gradient at Pt with measurement, so the known error doesn't cover it."], "caution": "Some of these results are doubtful; see the notes after them.", "values": {"sites": {"Hf1": {"Vzz_1e21_V_per_m2": 3.54, "asymmetry": 0.0, "isotope": "177Hf", "quadrupole_coupling_size_MHz": 289, "highest_NQR_line_MHz": 61.9}, "Hf2": {"Vzz_1e21_V_per_m2": 1.35, "asymmetry": 0.0, "isotope": "177Hf", "quadrupole_coupling_size_MHz": 110, "highest_NQR_line_MHz": 23.5}, "Mo": {"Vzz_1e21_V_per_m2": 2.07, "asymmetry": 0.0, "isotope": "95Mo", "quadrupole_coupling_size_MHz": 1.1, "highest_NQR_line_MHz": 0.331}, "Pt": {"Vzz_1e21_V_per_m2": -1.11, "asymmetry": 0.0, "Vzz_axis": "along c (towards a neighbouring Hf)"}}}, "structure": {"cell": {"a": 4.672, "c": 5.68}, "sites": [["Hf", "1a", 0, 0, 0], ["Hf", "2d", "1/3", "2/3", 0.3293], ["Mo", "2d", "1/3", "2/3", 0.8363], ["Pt", "1b", 0, 0, 0.5]], "relaxed_in": "r²SCAN", "starting_structure": "a calculated one from the Alexandria database"}, "ground_state": {"method": "r²SCAN", "program": "dft", "energy_above_hull_meV_per_atom": 64, "magnetic_order": "none"}, "notes_on_the_results": {"notes": ["By Löwdin's projections in the DFT code, Pt's d orbitals hold 8.77 electrons, and dxy + dx²−y² − (dxz + dyz)/2 − dz² is −0.01, with z along the axis of Vzz. These counts move charge from anions to cations, so they compare only between sites with like neighbours, and to about 0.03 electron. A positive imbalance makes Vzz more positive, but uneven p orbitals, which aren't counted, often outweigh it.", "The gradient at Pt is what is left of large parts that cancel.", "At Hf1, Hf2 and Mo, a coarser mesh of k-points may change the gradient by up to a quarter, or by 0.04 × 10²¹ V/m² where it is small."]}, "run_times": {"this_property": ["r²SCAN single point with electric field gradients (6 atoms, 3,888 k-points): 97 s on 4 vCPUs (Intel Xeon).", "r²SCAN single point with electric field gradients on a coarser k-mesh as a check (6 atoms, 2,112 k-points): 48 s on 4 vCPUs (Intel Xeon).", "r²SCAN single point (6 atoms, 972 k-points): 24 s on 4 vCPUs (AMD EPYC).", "Together these used 11 vCPU-minutes."]}}